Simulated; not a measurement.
{"formula": "TaCl4", "space_group": "C2/m", "property": "relaxed structure and ground state", "method": {"name": "PBEsol", "program": "dft", "in_general": "The crystal is relaxed with density functional theory in a plane-wave PAW code, using PBEsol, a GGA functional, with spin. DFT starts from a learned potential's guess (PET-MAD or PET-OMat) where that lies near the starting structure, and from the starting structure too where the guess goes far. A few collinear magnetic orders are tried wherever a moment survives, and the relaxation keeps the starting symmetry unless such an order lowers it. All this is at 0 K, for perfectly ordered crystals, without zero-point energy, spin–orbit coupling, a Hubbard U or long-range dispersion forces."}, "values": {"volume_Å3_per_atom": 26.81, "density_g_per_cm3": 4.0, "formation_energy_eV_per_atom": -1.391, "band_gap_eV": 1.12, "least_direct_gap_eV": 1.19, "magnetic_order": "none"}, "structure": {"cell": {"a": 12.389, "b": 6.721, "c": 8.53, "beta": 130.98}, "sites": [["Ta", "4g", 0, 0.2198, 0], ["Cl", "4i", 0.2029, 0, 0.1713], ["Cl", "4i", 0.3242, 0, 0.8515], ["Cl", "8j", 0.0241, 0.2453, 0.2902]], "relaxed_in": "PBEsol", "starting_structure": "a measured one from the Crystallography Open Database", "before_relaxation": {"space_group": "C2/m", "cell": {"a": 11.898, "b": 6.775, "c": 8.145, "beta": 131.53}, "sites": [["Ta", "4g", 0, 0.2203, 0], ["Cl", "4i", 0.2129, 0, 0.1855], ["Cl", "4i", 0.3129, 0, 0.8363], ["Cl", "8j", 0.023, 0.2438, 0.3017]]}}, "measured": ["Measured at an unlisted temperature: a = 11.898 Å, b = 6.775 Å, c = 8.145 Å and β = 131.53° (Zeitschrift für Kristallographie 211, 818, 1996; COD 8103875). The relaxed volume is 9.1% larger. In the measured cell, the relaxed fractional coordinates put every atom within 0.11 Å of its measured place."], "notes_on_the_results": {"notes": ["Relaxed TaCl₄: space group C2/m, 10 atoms in the primitive cell, 26.81 Å³ per atom, 4.00 g/cm³", "Neighbours: Ta has 6 Cl (2 at 2.30, 2 at 2.41 and 2 at 2.51 Å) and 1 Ta at 2.95 Å [TaCl₆ octahedron, angles 83 to 104°]. Cl1 has 2 Ta at 2.41 Å (76° apart). Cl2 has 2 Ta at 2.51 Å (97° apart). Cl3 has 1 Ta at 2.30 Å.", "The strongest bonds, judged by their lengths, form chains, and the shortest contact between those is Cl–Cl at 3.81 Å.", "Formation energy: −1.391 eV per atom, from bcc Ta (space group Im-3m) and Cl₂ molecules.", "Magnetism: no moments. No lower state came from starting with parallel or opposed spins.", "Band gap (PBEsol): 1.12 eV, indirect, from the zone-boundary point k = (0.5, 0.5, −0.5) to Γ. The least direct gap is 1.19 eV, at Γ. Here k is in the reciprocal axes of the conventional cell."]}, "run_times": {"this_calculation": ["PBEsol single point, 3 runs (10 atoms): from 5 s (3×3×3 k-mesh, light settings) to 8 s (45 k-points, spin-polarised) on 4 vCPUs, summing to 20 s.", "PBEsol relaxation (10 atoms, 45 k-points, 10 steps): 15 s on 4 vCPUs (Intel Xeon).", "PBEsol relaxation (10 atoms, 144 k-points, 2 steps): 7 s on 16 vCPUs (Intel Xeon).", "PBEsol single point with band energies, 2 runs (10 atoms, 45 k-points): 6 s (bands at 20 k-points) and 10 s (bands at 68 k-points) on 4 vCPUs (Intel Xeon).", "Together these used 5.3 vCPU-minutes."]}}